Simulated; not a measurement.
{"formula": "BaMg2Sn2O7", "space_group": "I4/mmm", "property": "infrared spectrum", "method": {"name": "r²SCAN, from the harmonic vibrations at Γ and the Born charges", "program": "dft", "known_error": "In our tests of r²SCAN on 200 measured infrared and Raman lines of 41 crystals, half of the frequencies were within 1.6% and nine in ten within 7%, soft ones worst, but no intensity was compared with a measurement."}, "notes": ["By symmetry, the optical modes are 3A1g + 2B1g + 5Eg, seen in Raman spectra alone; 5A2u + 6Eu, seen in infrared spectra alone; and B2u, seen in neither.", "Only a few kinds of bond are examined in naming a mode's motion, so it may also stretch others.", "The lines are at their harmonic, transverse frequencies. Stability away from Γ wasn't calculated. Intensities are areas, averaged over directions and for a mole of the formula as it's written. A relative one has the largest as 100, and is null where symmetry forbids the line. Brackets give the direction of the field that is absorbed. Only the main shares of the kinetic energy are given.", "The values leave out spin–orbit coupling.", "The remaining notes are on the crystal's structure and ground state.", "The gap of an oxide of Zn, Cd, In or tetravalent Sn in r²SCAN is often half the real one."], "structure": {"cell": {"a": 4.144, "c": 17.229}, "sites": [["Ba", "2a", 0, 0, 0], ["Mg", "4d", 0, 0.5, 0.25], ["Sn", "4e", 0, 0, 0.3826], ["O", "2b", 0, 0, 0.5], ["O", "4e", 0, 0, 0.2639], ["O", "8g", 0, 0.5, 0.1228]], "relaxed_in": "r²SCAN", "starting_structure": "a calculated one from the Alexandria database"}, "values": {"infrared_active_lines": 11, "strongest_line_cm-1": 442, "its_intensity_km_per_mol": 2199, "total_intensity_km_per_mol": 8674, "highest_polar_longitudinal_frequency_cm-1": 776, "lines": [{"frequency_cm-1": 112, "symmetry": "Eu (⊥ c)", "relative_intensity": 8, "raman_active": false, "kinetic_energy": "Ba 73%"}, {"frequency_cm-1": 118, "symmetry": "A2u (∥ c)", "relative_intensity": 7, "raman_active": false, "kinetic_energy": "Ba 73%"}, {"frequency_cm-1": 120, "symmetry": "Eg", "relative_intensity": null, "raman_active": true, "kinetic_energy": "Sn 87%"}, {"frequency_cm-1": 203, "symmetry": "Eu (⊥ c)", "relative_intensity": 3, "raman_active": false, "kinetic_energy": "Mg 49%, Sn 31%, O 19%"}, {"frequency_cm-1": 214, "symmetry": "A1g", "relative_intensity": null, "raman_active": true, "kinetic_energy": "Sn 79%, O 21%"}, {"frequency_cm-1": 226, "symmetry": "Eu (⊥ c)", "relative_intensity": 26, "raman_active": false, "kinetic_energy": "O 97%"}, {"frequency_cm-1": 236, "symmetry": "B1g", "relative_intensity": null, "raman_active": true, "kinetic_energy": "Mg 92%"}, {"frequency_cm-1": 258, "symmetry": "Eg", "relative_intensity": null, "raman_active": true, "kinetic_energy": "O 91%"}, {"frequency_cm-1": 262, "symmetry": "Eu (⊥ c)", "relative_intensity": 62, "raman_active": false, "kinetic_energy": "O 88%"}, {"frequency_cm-1": 271, "symmetry": "B2u", "relative_intensity": null, "raman_active": false, "kinetic_energy": "O 100%", "motion": "stretches Mg–O"}, {"frequency_cm-1": 281, "symmetry": "B1g", "relative_intensity": null, "raman_active": true, "kinetic_energy": "O 92%", "motion": "stretches Mg–O"}, {"frequency_cm-1": 284, "symmetry": "A2u (∥ c)", "relative_intensity": 72, "raman_active": false, "kinetic_energy": "O 61%, Mg 33%", "motion": "stretches Mg–O"}, {"frequency_cm-1": 332, "symmetry": "A2u (∥ c)", "relative_intensity": 2, "raman_active": false, "kinetic_energy": "Mg 51%, Sn 29%, O 20%"}, {"frequency_cm-1": 385, "symmetry": "Eg", "relative_intensity": null, "raman_active": true, "kinetic_energy": "Mg 86%"}, {"frequency_cm-1": 430, "symmetry": "A1g", "relative_intensity": null, "raman_active": true, "kinetic_energy": "O 91%"}, {"frequency_cm-1": 442, "symmetry": "Eu (⊥ c)", "relative_intensity": 100, "raman_active": false, "kinetic_energy": "O 69%, Mg 30%", "motion": "stretches Mg–O"}, {"frequency_cm-1": 496, "symmetry": "Eg", "relative_intensity": null, "raman_active": true, "kinetic_energy": "O 89%", "motion": "stretches Mg–O"}, {"frequency_cm-1": 571, "symmetry": "A1g", "relative_intensity": null, "raman_active": true, "kinetic_energy": "O 88%", "motion": "stretches Sn–O"}, {"frequency_cm-1": 596, "symmetry": "A2u (∥ c)", "relative_intensity": 32, "raman_active": false, "kinetic_energy": "O 92%", "motion": "stretches Sn–O"}, {"frequency_cm-1": 617, "symmetry": "Eu (⊥ c)", "relative_intensity": 72, "raman_active": false, "kinetic_energy": "O 96%", "motion": "stretches Sn–O"}, {"frequency_cm-1": 623, "symmetry": "Eg", "relative_intensity": null, "raman_active": true, "kinetic_energy": "O 97%", "motion": "stretches Sn–O"}, {"frequency_cm-1": 743, "symmetry": "A2u (∥ c)", "relative_intensity": 11, "raman_active": false, "kinetic_energy": "O 95%", "motion": "stretches Sn–O"}]}, "ground_state": {"method": "r²SCAN", "program": "dft", "energy_above_hull_meV_per_atom": 44, "magnetic_order": "none"}, "notes_on_the_results": {"notes": ["The Born charges, as means over directions and each element's atoms, are 2.62 for Ba, 2.10 for Mg, 4.24 for Sn and −2.19 for O. A line's dipole needn't follow from the mean Born charges, since their principal values run from −3.26 to −1.59 for O."]}, "run_times": {"this_property": ["r²SCAN DFPT Γ-point phonons, permittivity and Born charges with their ground state (12 atoms, 100 k-points, further k-points of its own for the field's response): 13 s on 16 vCPUs (AMD EPYC)."]}}